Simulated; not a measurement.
{"formula": "Ba2Pd6ZnSn", "space_group": "C2/m", "property": "Mössbauer parameters", "of": {"nucleus": "119Sn"}, "method": {"name": "r²SCAN", "program": "dft", "known_error": "In our tests its isomer shifts missed 27 measured ones by 0.12 mm/s on average, and its splittings were typically a quarter off, and too large for tin(II)."}, "notes": ["The parameters are for atoms at rest. Velocities are for the γ ray of 23.87 keV. The splitting has the sign of eQVzz, for the excited level's tabulated quadrupole moment Q of −132 mb (Stone, IAEA, INDC(NDS)-0833, 2021).", "The isomer shift is against CaSnO₃ or SnO₂, from the density at the nucleus by a straight line that is fitted to the measured shifts of 27 sites. How well it ranks similar crystals hasn't been tested.", "Spin–orbit coupling is left out, which can move the gradients at and beside Sn. In our tests it moved some heavy elements' by next to nothing, and Bi's in Bi₂Se₃ by over half."], "structure": {"cell": {"a": 12.547, "b": 5.684, "c": 8.616, "beta": 132.14}, "sites": [["Ba", "4i", 0.2588, 0, 0.7127], ["Pd", "4i", 0.247, 0, 0.1022], ["Pd", "8j", 0.0214, 0.2422, 0.772], ["Zn", "2a", 0, 0, 0], ["Sn", "2d", 0, 0.5, 0.5]], "relaxed_in": "r²SCAN", "starting_structure": "a calculated one from the Alexandria database"}, "values": {"sites": {"Sn": {"isomer_shift_mm_per_s": 1.75, "quadrupole_splitting_mm_per_s": 1.7, "Vzz_1e21_V_per_m2": -20.5, "asymmetry": 0.04, "Vzz_axis": "at 37° to its shortest bond (to Pd)"}}}, "ground_state": {"method": "r²SCAN", "program": "dft", "energy_above_hull_meV_per_atom": 64, "magnetic_order": "none"}, "notes_on_the_results": {"notes": ["By Löwdin's projections, Sn's valence shell holds 1.36 s and 2.75 p electrons, of which the p orbital along the axis of Vzz holds 1.07 electrons, and the two across it 0.84 each on average. These counts move charge from anions to cations, so they compare only between sites with like neighbours, and to about 0.03 electron. In our tests such counts followed large changes of a gradient, but not always those of about 10%. In a few test crystals an s electron was worth about +3.6 mm/s of shift, and a p electron −0.4."]}, "run_times": {"this_property": ["r²SCAN single point with electric field gradients, 2 runs (10 atoms): 43 s (2,025 k-points) and 51 s (864 k-points) on 16 vCPUs.", "r²SCAN single point (10 atoms, 384 k-points): 37 s on 16 vCPUs (Intel Xeon).", "Together these used 35 vCPU-minutes."]}}